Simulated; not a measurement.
{"formula": "LuNiSi3", "space_group": "Cmmm", "property": "sound speeds, the Debye temperature, and rough estimates of the thermal conductivity", "method": {"name": "Christoffel's equation for sound, starting from the crystal as relaxed in r²SCAN+D3", "program": "dft", "run_in": "r²SCAN+D3", "by_quantity": ["Debye temperature, longitudinal speed of sound, transverse speed of sound: r²SCAN+D3, from the elastic constants"], "in_general": "The elastic constants, from strained cells in the ground state's own method, give the speeds and the Debye temperature. Cahill's model gives the conductivity of a glass, and Slack's formula a rough one for the crystal, with no scattering calculated and the anharmonicity guessed from Poisson's ratio. In our test on 51 measured crystals, with r²SCAN's elastic constants, Slack's was typically off by a factor of 2.6, either way. The ground state's own program gives the stresses. Our own scripts fit the elastic constants to them, and apply the published formulas."}, "structure": {"cell": {"a": 3.857, "b": 20.672, "c": 3.856}, "sites": [["Lu", "4i", 0, 0.1692, 0], ["Ni", "4j", 0, 0.3886, 0.5], ["Si", "4i", 0, 0.4434, 0], ["Si", "4j", 0, 0.0567, 0.5], ["Si", "4j", 0, 0.282, 0.5]], "relaxed_in": "r²SCAN+D3", "starting_structure": "a calculated one, made by putting other elements into a structure from the Materials Project or the Crystallography Open Database and relaxing it with the learned potential PET-OMat"}, "values": {"longitudinal_sound_speed_of_a_polycrystal_in_km/s": 6.24, "shear_sound_speed_of_a_polycrystal_in_km/s": 3.76, "Debye_mean_of_the_sound_speeds_in_km/s": 4.14, "highest_sound_speed_in_any_direction_in_km/s": 7.02, "lowest_sound_speed_in_any_direction_in_km/s": 3.5, "acoustic_impedance_of_a_polycrystal_in_MRayl": 42.9, "Debye_temperature_from_the_elastic_constants_in_K": 496, "least_lattice_thermal_conductivity_at_300_K_by_Cahill's_model_in_W/(m_K)": 1.06, "lattice_thermal_conductivity_at_300_K_by_Slack's_formula_in_W/(m_K)": null}, "notes_on_the_results": {"notes": ["Sound, from the elastic constants by the DFT code's r²SCAN+D3: in a polycrystal 6.24 km/s lengthwise and 3.76 in shear, from a bulk modulus of 138 GPa, a shear modulus of 96.9 GPa and a density of 6.87 g/cm³. Its acoustic impedance is 42.9 MRayl.", "The three waves' speeds in km/s are 6.22, 3.92 and 3.50 along a; 7.02, 3.92 and 3.61 along b; 5.86, 3.61 and 3.50 along c. Over all directions they range from 3.50 to 7.02.", "Debye temperature: 496 K, from a mean speed of 4.14 km/s, which is over the single crystal's directions and weights the slowest waves most.", "Cahill's model gives 1.06 W/(m K) at 300 K for the conductivity that its lattice would have as a glass, which is roughly the least that it could have.", "In r²SCAN+D3 it is a metal, whose electrons carry and scatter heat, so Slack's estimate is left out."]}, "run_times": {"this_calculation": ["r²SCAN+D3 relaxation in a fixed cell for the elastic constants, 6 runs (10 atoms, 18×18×18 k-mesh): from 5.2 min (4 steps) to 9.7 min (7 steps) on 16 vCPUs (AMD EPYC), summing to 47 min."]}}